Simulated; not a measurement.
{"formula": "VRh2Pt", "space_group": "Ama2", "property": "optical response and colour of a metal", "method": {"name": "r²SCAN", "program": "dft", "known_error": "In our tests on 21 metals, its reflectance near 633 nm missed the measured one by 4 percentage points in the median, but by 19 to 28 in copper, TiN and AuAl₂, and in an earlier test by 38 in VN."}, "notes": ["The spectrum is that of independent particles, without local fields or spin–orbit coupling. The free electrons' damping isn't calculated, but taken as 0.1 eV. The transitions between bands are smeared by 0.1 eV, and their lifetimes, which would smooth peaks and dips, are left out.", "A reflectance is a flat surface's at normal incidence, and the colour is that of its mirror reflection in daylight. They and ε are means over polarisations. The film is free-standing and has that mean ε, and the sunlight is AM1.5G. The sphere is far smaller than the wavelength, and a value for a range is a mean over photon energy.", "The lowest plasmon is taken as the first energy at which ε₁ rises through zero with an ε₂ under 2, or under 5 if that zero is sharp. The strongest peak of energy loss can lie far higher. Over 8 eV ε₁ often grazes zero, so the plasmon can be many eV wide, and another zero could have counted. Its energy hasn't been tested against measurement."], "structure": {"cell": {"a": 4.315, "b": 9.432, "c": 5.423}, "sites": [["V", "4b", 0.25, 0.1685, 0], ["Rh", "4b", 0.25, 0.1681, 0.4913], ["Rh", "4b", 0.25, 0.4171, 0.7444], ["Pt", "4b", 0.25, 0.4143, 0.248]], "relaxed_in": "r²SCAN", "starting_structure": "a calculated one from the Open Quantum Materials Database"}, "values": {"unscreened_plasma_energy_of_free_electrons_eV": 3.91, "least_unscreened_plasma_energy_over_polarisations_eV": 3.84, "polarisation_of_plasmon_and_onset": "none, as they are those of the mean ε", "lowest_plasmon_eV": 10.11, "interband_onset_eV": null, "reflectance_percent": {"450 nm": 72, "550 nm": 73, "633 nm": 71, "650 nm": 69}, "permittivity_at_633_nm": {"ε1": 3.8, "ε2": 69}, "interband_ε2": {"0.5 eV": 74, "0.75 eV": 55, "1 eV": 49, "1.25 eV": 49, "1.5 eV": 56, "2 eV": 68, "3 eV": 25, "5 eV": 8.0}, "colour_CIELAB": {"L*": 88, "a*": -1, "b*": 0, "C*": 1}, "sunlight_absorbed_by_an_opaque_piece_percent": 31, "daylight_through_a_10_nm_film_percent": 6, "width_of_hyperbolic_range_eV": 0.0, "absorption_of_a_small_sphere_in_water_um2_per_um3": {"400 to 700 nm": 5.8, "700 to 1350 nm": 2.1}, "mean_interband_ε2_from_800_to_2500_nm": 54}, "ground_state": {"method": "r²SCAN", "program": "dft", "energy_above_hull_meV_per_atom": 1, "magnetic_order": "none"}, "notes_on_the_results": {"notes": ["The free electrons' plasma energy is 3.91 eV (3.9 along a, 4.0 along b and 3.8 along c). The mean ε₁ first rises through zero at 0.67 eV, but with an ε₂ of 68 that is too damped to count as a plasmon. The lowest zero that is sharp, or has little loss, is the plasmon at 10.11 eV.", "Up to 8 eV, the mean ε₂ of the transitions between bands has a local peak of 69 at 2.0 eV. It is already over 1 at 0.3 eV, the lowest energy that is looked at, so no onset is given. A clear window, in which it stays under 1 just above the plasmon, is looked for only where the plasmon lies under 5 eV.", "At 633 nm, by axis, ε is −1.7 + 76i along a, 4.4 + 64i along b and 8.6 + 66i along c. Depending on the polarisation, it reflects 73% along a, 70% along b and 69% along c, a contrast of 3 points by the unrounded values.", "The absorption of a small sphere of it in water has no strong, clear peak between 0.5 and 5 eV, but rises to 56 μm² per μm³ by 5 eV. The sphere's plasmon needs ε₁ near −3.5 and a small ε₂.", "From 0.49 eV to 0.78 eV, ε₁ is negative for one polarisation and positive for another, and that is the widest of several such stretches. But to count as hyperbolic it has to be larger in size than ε₂ in both, and no such range is 0.05 eV wide. Within that stretch it comes nearest at 0.61 eV, where ε is −31 + 65i along a, 10 + 79i along b and 11 + 77i along c."]}, "run_times": {"this_property": ["r²SCAN single point with independent-particle optics (8 atoms, 576 k-points, 288-point k-mesh for the optics, 141 bands, k·p interpolation between the k-points): 2.1 min on 4 vCPUs (Intel Xeon)."]}}